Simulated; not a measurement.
{"formula": "SrYAuS3", "space_group": "Cmcm", "property": "band gap under pressure", "method": {"name": "r²SCAN, from cells of slightly less and more volume with the shape and atoms relaxed, at 0 K", "program": "dft", "known_error": "In our tests of r²SCAN on nine mostly stiff crystals without moments, the gap's dE/d ln V was on average 1.0 eV from the measured one and its dE/dP 7 meV per GPa, though a soft crystal's error per GPa can be many times that."}, "notes": ["The slopes leave out spin–orbit coupling, which can change them.", "The remaining notes are on the crystal's structure and ground state.", "The gap in r²SCAN is typically 20 to 30% too narrow, by our tests."], "caution": "Some of these results are doubtful; see the notes after them.", "values": {"gap_slope_with_pressure_meV_per_GPa": null, "gap_slope_with_log_volume_eV": null, "least_direct_gap_slope_with_log_volume_eV": -0.54, "hydrostatic_bulk_modulus_GPa": 58.8}, "structure": {"cell": {"a": 4.013, "b": 13.273, "c": 10.311}, "sites": [["Sr", "4c", 0, 0.2484, 0.25], ["Y", "4a", 0, 0, 0], ["Au", "4c", 0, 0.5347, 0.25], ["S", "4c", 0, 0.9135, 0.25], ["S", "8f", 0, 0.3597, 0.5542]], "relaxed_in": "r²SCAN", "starting_structure": "a calculated one from the Open Quantum Materials Database"}, "ground_state": {"method": "r²SCAN", "program": "dft", "energy_above_hull_meV_per_atom": 90, "band_gap_eV": 2.02, "band_gap_with_spin_orbit_eV": 1.96, "magnetic_order": "none"}, "notes_on_the_results": {"notes": ["With 2% less and more volume (steps of 0.02 in ln V), and the shape and atoms relaxed, the pressure changes by +1.23 and −1.12 GPa, which is a bulk modulus of 58.8 GPa. Each 1% of volume changes a by 0.25%, b by 0.37% and c by 0.38%.", "The r²SCAN gap changes by 0 meV when squeezed and by −12 meV when stretched. Those make no single slope, as the bottom of the conduction bands moves to another k-point when squeezed. The squeezed side alone gives a dE/d ln V of −0.01 eV and the stretched side −0.60, and neither counts as a result.", "The least direct gap changes by +9 meV when squeezed and by −12 meV when stretched, so its dE/d ln V is −0.54 eV and its dE/dP is 9.2 meV per GPa.", "A slope of under 1 eV in the volume is within the method's error, so even its sign is unsure."]}, "run_times": {"this_property": ["r²SCAN relaxation in a fixed cell, 6 runs (12 atoms, 162 k-points): from 9 s (2 steps) to 16 s (5 steps) on 16 vCPUs (AMD EPYC), summing to 75 s.", "r²SCAN single point with band energies, 3 runs (12 atoms, 48 k-points, bands at 31 k-points): 14 to 16 s each on 4 vCPUs (AMD EPYC), summing to 45 s.", "Together these used 23 vCPU-minutes."]}}